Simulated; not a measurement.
{"material": "amorphous Sn₁₄As₅Se₇₂Te₉", "nominal_atomic_percent": {"As": 5.0, "Se": 72.0, "Sn": 14.0, "Te": 9.0}, "how_its_cells_were_made": "A learned potential (a NEP) cooled 6 melts of about 100 atoms (starting temperature 1200 K) at 0.7 K/ps, under 0.3 GPa, and another, PET-MAD, annealed them. VASP, in r²SCAN+rVV10 without spin, then relaxed each glass's atoms and volume at 0 K. The melts were cooled under a load, which was chosen to bring six trial glasses near their measured densities. So fast a quench leaves more disorder than a real glass has, and the composition may really crystallise or unmix.", "cell": "Number 4 of 6. One cell's values scatter about the glass's.", "atoms_in_the_cell": {"As": 6, "Se": 73, "Sn": 14, "Te": 9}, "structure": {"method": "A learned potential's quench, last relaxed in r²SCAN+rVV10 by our DFT code.", "cubic_cell_side_angstrom": 14.729, "positions_angstrom": {"As": [[6.29, 7.84, 10.72], [2.53, 3.96, 14.51], [11.12, 10.79, 6.88], [11.81, 1.37, 8.35], [10.54, 2.09, 11.77], [7.86, 5.3, 0.71]], "Se": [[9.71, 11.18, 14.39], [5.6, 2.74, 0.79], [12.12, 13.67, 10.45], [13.14, 2.23, 2.63], [3.06, 1.27, 10.52], [9.18, 5.84, 9.14], [5.06, 12.71, 10.15], [12.16, 10.27, 9.0], [13.06, 13.33, 3.12], [0.35, 10.21, 5.64], [14.7, 3.66, 8.52], [3.71, 4.99, 3.57], [8.68, 9.96, 12.65], [7.15, 13.31, 11.08], [7.27, 13.81, 0.03], [7.6, 1.03, 6.81], [0.96, 8.07, 13.33], [6.96, 12.91, 4.07], [1.32, 11.29, 1.49], [13.36, 2.42, 9.96], [3.18, 10.43, 2.74], [8.55, 3.34, 12.34], [10.44, 0.33, 3.75], [0.09, 4.62, 5.12], [5.68, 8.67, 0.64], [9.11, 10.47, 4.36], [14.23, 0.53, 5.91], [3.56, 12.51, 11.94], [4.11, 6.8, 10.76], [4.79, 1.68, 13.52], [12.65, 4.71, 13.53], [7.77, 9.67, 6.13], [13.08, 8.22, 0.94], [1.61, 4.08, 12.26], [3.37, 6.98, 4.78], [8.99, 5.76, 5.72], [9.57, 9.06, 7.59], [11.21, 5.08, 2.57], [11.77, 0.0, 14.38], [6.91, 5.75, 9.65], [13.94, 11.14, 13.3], [4.06, 10.46, 12.98], [9.13, 7.19, 14.56], [9.24, 3.45, 14.62], [6.53, 10.48, 1.78], [9.72, 1.6, 9.58], [2.54, 13.33, 4.79], [3.0, 6.36, 7.08], [9.23, 8.81, 2.63], [13.71, 6.67, 10.04], [6.03, 9.33, 8.86], [11.91, 11.33, 2.73], [3.58, 8.33, 1.92], [0.78, 0.15, 12.65], [1.08, 5.43, 1.08], [4.2, 5.86, 14.64], [5.58, 0.09, 3.8], [14.53, 8.15, 4.7], [2.0, 0.04, 1.87], [4.28, 10.2, 5.89], [9.92, 0.02, 12.89], [5.86, 14.12, 7.21], [1.86, 9.76, 9.3], [3.45, 2.52, 6.65], [11.76, 7.56, 11.01], [10.36, 5.68, 11.21], [6.61, 2.34, 9.79], [6.29, 5.65, 13.6], [8.96, 2.09, 3.17], [9.91, 12.82, 7.56], [2.68, 2.11, 2.93], [3.12, 12.14, 6.73], [11.19, 3.18, 6.82]], "Sn": [[0.59, 3.61, 2.83], [13.32, 13.53, 12.7], [12.12, 10.5, 0.24], [7.05, 0.89, 1.85], [0.47, 12.05, 3.81], [1.19, 1.63, 7.48], [11.49, 6.34, 0.37], [10.47, 7.03, 4.04], [14.59, 5.97, 12.36], [4.66, 1.23, 8.52], [13.1, 2.69, 5.2], [2.67, 8.81, 11.55], [3.75, 8.66, 7.93], [8.87, 13.96, 5.51]], "Te": [[5.94, 3.95, 4.35], [0.19, 0.93, 0.28], [1.61, 14.18, 9.12], [8.74, 11.41, 10.57], [12.33, 7.81, 5.94], [6.71, 6.57, 4.98], [4.97, 3.25, 11.52], [5.26, 12.47, 0.75], [13.81, 12.22, 9.18]]}}, "density": {"method": "The volume that VASP's r²SCAN+rVV10 gave after the learned potential's quench.", "known_error": "It was about 4% under the measured density in 32 chalcogenide glasses and films.", "g_per_cm3": 4.69}, "thermal_conductivity": {"method": "Calculated by the harmonic theory of Allen and Feldman, in r²SCAN+rVV10 without spin, by our plane-wave PAW DFT code. That relaxed the cell's atoms again at its volume, to 0.003 eV/Å, and found its force constants by perturbation theory, at 300 eV and Γ. They were interpolated to 4×4×4 wavevectors, with the long-ranged forces of the Born charges. A mode's diffusivity sums its couplings to the others by the heat flux, and we gave that sum's delta function a Gaussian's standard deviation of 0.32 meV, which is four spacings of the lower half of the modes. The modes have Bose–Einstein statistics, and the structure is frozen at every temperature. Anharmonicity, the long free paths of sound waves, any electrons' heat and a film's interfaces are left out.", "known_error": "It usually reads low, and it failed its check on changes. For about 35 chalcogenide glasses and films at room temperature, it gave a median of about 0.75 of the measured value, and 0.6 to 1.15 for eight in ten. Most bulk selenides read about 0.7, as did Ge₂Sb₂Te₅, the best-measured film, while one laboratory's films and two Te-rich glasses mostly read high. It followed the changes among bulk Ge–Ga–Se glasses, but among like tellurides it did worse than assuming none. Other temperatures are unchecked, and many such glasses soften or crystallise below 600 K.", "at_300_k_w_per_m_k": 0.149, "along_x_y_and_z_at_300_k_w_per_m_k": [0.167, 0.125, 0.155], "by_temperature_w_per_m_k": {"100 K": 0.137, "150 K": 0.143, "200 K": 0.146, "250 K": 0.148, "300 K": 0.149, "400 K": 0.15, "500 K": 0.15, "600 K": 0.15}}, "dielectric_response": {"method": "Perturbation theory in r²SCAN+rVV10 by our DFT code, on one shifted k-point, with the ions' part from the harmonic modes at Γ. One soft mode can dominate that part in a cell.", "known_error": "These weren't checked against measurements, and defect levels in a quenched cell's gap can inflate them. In 99 chalcogenide cells the electronic constant was a median 6% above that of a method in VASP, and the static one 9%.", "electronic_dielectric_constant": 8.93, "static_dielectric_constant": 12.9, "mean_born_charges_e": {"As": 1.85, "Se": -0.75, "Sn": 2.99, "Te": 0.21}}, "run_times": ["r²SCAN+rVV10 relaxation, perturbation theory with a field and Allen–Feldman sums in our DFT code (102 atoms): 3,265 s on 16 vCPUs (AMD EPYC)."]}